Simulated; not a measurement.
{"fragment": "IrO(chd)", "formula": "IrC6H8O", "abbreviations": {"chd": "1,3-cyclohexadiene, C6H8"}, "face": "Ir(211)", "about": "Part of a network of reactions for the thermal atomic layer deposition of Ir on itself. The slab was cut from the crystal at rev-vdW-DF2's lattice (a = 3.859 Å), and is 8.5 Å thick, with its lowest 50% of atoms held. It has (111) terraces three atoms wide, between (100) steps. In rev-vdW-DF2's tests of this slab with Cl, CO and an adatom, a finer k-mesh than the energies' moved an energy of adsorption by up to 0.008 eV (0.4%), a wider cell (where the site was the same) by 0.009 eV (0.5%), and more held layers by 0.02 eV (1.2%), where the percentages are of those energies' mean size.", "method": "Plane-wave PAW DFT. rev-vdW-DF2 made the structures and vibrations, from starts that learned potentials proposed, and r²SCAN+rVV10, optB88-vdW and RPBE are single points on those structures. optB88-vdW is close kin to rev-vdW-DF2, so their agreement shows little, and RPBE has no dispersion, so it binds large fragments too weakly. A star marks what is adsorbed. Each fragment is alone in its cell on a clean face, where a film that grows is crowded and rough. Energies are electronic, with no zero-point energy unless they say so. The slab is Ir72, with its lowest 36 atoms held, in a cell of 1.09 nm² by 27.5 Å, with a dipole correction. Its k-mesh is 2×2 shifted for structures and 3×3 shifted for energies, which are extrapolated from a Gaussian smearing of 0.2 eV. Each energy had a search for lower electronic states. rev-vdW-DF2's also tested for a magnet, and the other methods have spin only where it found one. Free molecules and solids were relaxed in rev-vdW-DF2 too, in cells and meshes of their own, and each method has one cutoff for them and the slab. Atoms count as bonded within 1.22 times the sum of their covalent radii plus 0.1 Å, and hollows of different stacking aren't told apart. Wavenumbers are with the slab held still, so by the reduced mass the stretch of a bond to one of its atoms is too low, by up to about half where that atom is much the lighter.", "search": "The learned potential PET-MAD relaxed 112 starts, which were made by docking it at random sites. It then tried 96 changes to the lowest. Another learned potential relaxed 144 more starts. DFT relaxed 6 of the proposed structures. Its state came from none of those searches' starts, but from a second search or a saddle's descent.", "known_errors": ["Against 9 binding energies of H, O and small molecules on Ru, Rh and Ir, derived from measurements, the mean absolute error was 0.33 eV (29% of the mean size) in rev-vdW-DF2, 0.49 (43%) in r²SCAN+rVV10, 0.33 (29%) in optB88-vdW and 0.29 (25%) in RPBE. In rev-vdW-DF2, all of them were too strong. RPBE's error is mostly that of NH₃ and two alkanes, which it binds too weakly or not at all. In rev-vdW-DF2, 7 differences between them of over 0.2 eV (0.61 on average) were 25% off, and 100% had the right sign. So rev-vdW-DF2 missed our pass mark (0.2 eV and 25%, with differences under 50% off and 85% right in sign). Trends between faces are barely tested. No measured case had a halogen, a precursor or a large ligand, or was on Mo or a compound.", "In all 26 whole reactions that were checked against tabulated enthalpies (of metal halides, carbonyls and RuO₄), all four methods put the way from the gaseous precursor to the film too far uphill, by a mean 1.6 to 1.9 eV a molecule (47% to 57% of the mean size). Their spread doesn't show this error, and how it's shared among the steps is unknown.", "A random 75 early fragments were searched again, about three times as hard and from another seed. In rev-vdW-DF2 that found a state over 0.1 eV lower (3% of a mean formation energy) in 6 of them, by at most 0.8 eV. The larger ones among them had had about 50 to 65 starts on PET-MAD, where later ones have 112."], "first_starts_that_became_something_else_on_PET-MAD": {"Ir(chd)* + O*": 6, "IrHO(cyclo[CCHCH2CH2CHCH])*": 3, "Ir(cyclo[CH2CH2CHCHOCHCH])*": 1, "IrO(cyclo[CCHCH2CH2CHCH])* + H*": 1}, "formation_energy_eV": {"reaction": "Ir(solid) + 6 CH4(g) + H2O(g) → IrO(chd)* + 9 H2(g)", "rev-vdW-DF2": 4.53, "r²SCAN+rVV10": 4.95, "optB88-vdW": 4.49, "RPBE": 7.03, "range": "2.54 eV, 48% of their mean size (0.46 eV without RPBE)", "signs": "agree"}, "in_rev-vdW-DF2": {"bonded": "Ir to 5 Ir; C to 1 Ir (×3); O to 1 Ir", "bonds_to_the_slab_Å": {"Ir1–Ir(s)": [2.6, 2.61, 2.63, 2.71, 2.77], "C2–Ir(s)": [2.26], "C4–Ir(s)": [2.15], "C14–Ir(s)": [2.18], "O16–Ir(s)": [2.03]}, "own_bonds_Å": {"C2–C4": 1.47, "Ir1–C6": 2.17, "C4–C6": 1.49, "C6–C8": 1.53, "C8–C11": 1.53, "C2–C14": 1.43, "C11–C14": 1.51, "Ir1–O16": 1.9}, "bader_charge_e": -0.38, "bader_charges_e": {"Ir1": 0.44, "C2": -0.09, "C4": -0.09, "C6": -0.09, "C8": 0.03, "C11": 0.05, "C14": -0.09, "O16": -0.76}, "work_function_eV": {"clean": 5.53, "with_it": 4.71}, "d_band_centre_of_the_bonded_atoms_when_clean_eV": -2.07, "largest_move_of_a_slab_atom_Å": 0.18, "wavenumbers_cm-1": "69 82 86 128 140 147 154 200 223 336 375 388 420 512 523 560 581 692 777 822 835 866 881 899 920 964 1013 1045 1084 1126 1176 1202 1271 1278 1310 1328 1340 1387 1396 1420 2775 2886 2933 2953 2989 3009 3012 3056", "poses_and_their_eV_above_it_on_the_structures_mesh": [["Ir to 5 Ir; C to 1 Ir (×3); O to 1 Ir", 0.0], ["Ir to 5 Ir; C to 1 Ir (×2); O to 1 Ir", 0.1], ["Ir to 5 Ir; C to 1 Ir (×2); O to 2 Ir", 0.32], ["Ir to 5 Ir; C to 1 Ir (×2); O to 1 Ir", 0.33], ["Ir to 5 Ir; O to 2 Ir", 0.37], ["Ir to 5 Ir; C to 1 Ir (×2); O to 1 Ir", 0.38]], "structure_Å": "Ir1 0.00 0.00 0.83; C2 -3.93 0.03 2.12; H3 -4.71 -0.71 2.31; C4 -2.54 -0.46 2.17; H5 -2.43 -1.44 2.66; C6 -1.41 0.48 2.40; H7 -0.83 0.23 3.31; C8 -1.73 1.97 2.28; H9 -1.59 2.30 1.23; H10 -0.99 2.55 2.86; C11 -3.15 2.38 2.67; H12 -3.35 3.40 2.31; H13 -3.24 2.42 3.78; C14 -4.23 1.43 2.21; H15 -5.24 1.67 2.58; O16 1.16 1.38 1.39; Ir(s) -0.92 0.94 -1.41; Ir(s) 1.27 -0.82 -1.43; Ir(s) 1.60 1.80 -0.54; Ir(s) -0.18 -2.49 0.05; Ir(s) -2.36 -0.89 0.08; Ir(s) -4.46 0.90 0.10"}, "notes_on_the_results": {"doubts": ["It has a ring that lies on the slab, and holds its Ir by only one carbon, so it's well on the way to splitting."]}, "run_times": ["a search for a fragment's poses with the learned potential PET-MAD (88 atoms): 639 s on 16 vCPUs (AMD EPYC).", "relaxations with a learned potential, and not DFT (88 atoms): 48 s on one shared H100.", "rev-vdW-DF2 relaxation of a slab, 7 runs (72 to 88 atoms): 37 to 1,037 s each on 16 vCPUs (AMD EPYC, Intel Xeon).", "rev-vdW-DF2 single point on a slab, with a search for lower electronic states, 4 runs (72 to 88 atoms): 43 to 1,206 s each on 16 vCPUs (AMD EPYC, Intel Xeon).", "r²SCAN+rVV10 single point on a slab, with a search for lower electronic states, 2 runs (72 to 88 atoms): 302 to 720 s each on 16 vCPUs (AMD EPYC, Intel Xeon).", "optB88-vdW single point on a slab, with a search for lower electronic states, 2 runs (72 to 88 atoms): 58 to 76 s each on 16 vCPUs (AMD EPYC).", "RPBE single point on a slab, with a search for lower electronic states, 2 runs (72 to 88 atoms): 53 to 123 s each on 16 vCPUs (AMD EPYC, Intel Xeon).", "rev-vdW-DF2 force constants of an adsorbate by finite differences in the DFT code, 3 runs (88 atoms): 486 to 2,334 s each on 16 vCPUs (AMD EPYC, Intel Xeon)."]}